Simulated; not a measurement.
{"formula": "Rb3La3HfS8", "space_group": "R-3m", "property": "spin–orbit splittings at the band edges", "method": {"name": "r²SCAN with spin–orbit coupling", "program": "dft", "known_error": "In our tests on 11 semiconductors with no atom heavier than tellurium, r²SCAN's split-off energies were typically 5% under the measured ones (in Carrier and Wei, arXiv:cond-mat/0403409), while its gaps are usually too narrow, and its spin splittings have had only one test against measurement (Sakano et al., arXiv:1205.3005)."}, "notes": ["The bands, and so the gap, were made self-consistent with spin–orbit coupling, with no atom moved.", "The crystal has an inversion, which with time reversal keeps every level twofold, so no band's spins are split.", "The remaining notes are on the crystal's structure and ground state.", "The gap in r²SCAN+rVV10 is typically 20 to 30% too narrow, by our tests."], "values": {"r²SCAN_gap_without_the_coupling_eV": 2.52, "r²SCAN_gap_with_the_coupling_eV": 2.47, "valence_top_at": "Γ", "conduction_bottom_at": "Γ", "valence_spin_splitting_meV": 0, "valence_spin_splitting_coefficient_α_eV_Å": 0, "conduction_spin_splitting_meV": 0, "conduction_spin_splitting_coefficient_α_eV_Å": 0}, "structure": {"cell": {"a": 8.309, "c": 23.145}, "sites": [["Rb", "9d", 0.5, 0, 0.5], ["La", "9e", 0.5, 0, 0], ["Hf", "3a", 0, 0, 0], ["S", "6c", 0, 0, 0.2659], ["S", "18h", 0.1501, 0.8499, 0.062]], "relaxed_in": "r²SCAN+rVV10", "starting_structure": "a calculated one from the Alexandria database"}, "ground_state": {"method": "r²SCAN+rVV10", "program": "dft", "energy_above_hull_meV_per_atom": 34, "magnetic_order": "none"}, "notes_on_the_results": {"notes": ["Without the coupling, neither edge is a threefold level that lies clear of the other bands, so no split-off energy is given."]}, "run_times": {"this_property": ["r²SCAN single point, 2 runs (15 atoms): 9 s (25 k-points) and 31 s (108 k-points) on 4 vCPUs.", "r²SCAN single point with band energies (15 atoms, 25 k-points, bands at 35 k-points): 5 s on 16 vCPUs (AMD EPYC).", "r²SCAN single point with band energies (15 atoms, 25 k-points, bands at 3 k-points): 8 s on 4 vCPUs (AMD EPYC).", "r²SCAN+SOC single point with band energies (15 atoms, 25 k-points, with a search for the band edges over many further k-points): 16 s on 16 vCPUs (AMD EPYC).", "Together these used 8.8 vCPU-minutes."]}}